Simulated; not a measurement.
{"material": "amorphous SiO₂/largely crystalline HfO₂ with an oxide layer of Ge", "family": "dipole layers between amorphous silica and largely crystalline hafnia", "design": {"dopant": "Ge", "codopant": null, "share": 50}, "added_cations_1e14_per_cm2": {"Ge": 7.26}, "method": "Learned potentials made this structure. NEP89 quenched the two films, and PET-MAD relaxed them, and then, with every mass set to 25 u, melted the middle of the stack at 5000 K, held it at 3200 K for 4.5 ps, cooled it to 1400 K in 9 ps and then to 100 K, and relaxed it. r²SCAN at 500 eV (PAW, Γ point, dipole correction) then relaxed it for up to 12 steps, towards 0.12 eV/Å. Atoms tagged 0 stayed where the potentials put them, and those tagged 2 moved as one body. The undoped stacks' and crystalline oxides' values were calculated beforehand in the DFT code, with the same PAW files. A threshold shift is the vacuum step of a blank, which is the same stack with a layer of HfO₂, less this stack's.", "check_against_measurements": "This method missed its check: for six elements, differences between mean shifts were 0.32 V off, where 0.25 was allowed and predicting no change gives 0.44. That supports a large change's direction, and not its size. The other quantities are unchecked. No measured shift was compared for Ge.", "limits": "There is no silicon channel, gate metal or fixed charge, and the layer was put at the interface by hand. The potentials have no explicit long-range electrostatics. PET-MAD's energies favour large dipoles more than r²SCAN's do, so it probably exaggerates differences between layers. The slab's free faces can set its gap. The melt's height is fixed by an assumed volume for each oxide, which the added thickness mostly repeats.", "note": "This is one small glass. Its step scatters from glass to glass by 0.6 to 1.2 V, depending on the layer, so only the mean of many is a prediction. A state's shares are as the DFT code divides it among the atoms, and another division would give other shares.", "zero_of_the_shifts": "The blank only adds HfO₂ to HfO₂, which should shift nothing, yet its vacuum step lies 0.26 ± 0.05 V from that of the stack with no layer, for an unknown cause. So the zero of these shifts is unsure by about that much, and those from the blank were mostly more negative than the measured ones.", "threshold_shift_of_all_cells_V": {"mean": 0.011, "standard_error": 0.078, "cells": 122, "mean_from_the_stack_with_no_layer": 0.277}, "r2SCAN": {"vacuum_step_hafnia_less_silica_eV": 0.143, "slab_gap_eV": 3.562, "highest_filled_state_shares": {"O": 0.95, "Si": 0.0, "Hf": 0.05, "Ge": 0.0}, "lowest_empty_state_shares": {"O": 0.61, "Si": 0.1, "Hf": 0.05, "Ge": 0.24}, "threshold_shift_V": -1.571, "largest_force_left_eV_per_angstrom": 0.094, "dopants": {"Ge": {"effective_coordination_number": 4.27, "oxygen_bond_angstrom": 1.784, "share_of_its_oxygens_on_Si": 0.23, "share_of_its_oxygens_on_Hf": 0.63}}, "Si_O_Si_bridges": 43, "oxygens_on_one_Si": 9, "O_O_bonds": 0}, "structure_from_the_learned_potentials": {"cell_angstrom": [10.5, 10.5, 29.0], "elements": "O Si Si Si O O O Si O O O Si Si O Si O Si Si Si O Si O O Si O O O Si Si O O O O O Si O O Si O O Si O O O O Si O O Si O O O O Si O Si O O O Si Si O O Si O O O O O O O O O O O O O O O Hf O O O Hf O O O Hf O O Hf O Hf O O O O Hf O O O Hf O O Hf O O Hf Hf Hf O O O Hf O Hf O O O O O Hf Hf Hf Hf O O O Hf Hf O O Hf O O O Hf Hf Hf O Hf O O O O O Ge Ge Ge O O O O O O O Ge Ge O Ge O O O Ge O O O Ge", "tags": "001111000001101110010001101001100011101001111100110101001111100011011110122121111112121212212111211222211221211221212212121221111222122211212221111111111111111111111111", "positions_angstrom": [[3.377, 3.662, 5.854], [4.443, 4.417, 6.837], [7.254, 6.68, 8.952], [2.945, 9.484, 12.062], [9.479, 8.679, 11.501], [1.471, 9.476, 11.373], [4.053, 10.207, 8.302], [3.452, 9.07, 7.299], [10.32, 10.194, 5.667], [0.429, 7.787, 6.95], [9.6, 4.135, 7.165], [2.108, 9.726, 14.943], [4.172, 0.456, 9.704], [0.727, 4.237, 5.21], [5.428, 3.072, 12.264], [2.839, 1.388, 9.737], [0.504, 8.156, 11.302], [1.226, 7.245, 8.299], [0.24, 4.218, 8.284], [5.534, 6.467, 12.113], [5.361, 7.169, 6.782], [0.87, 9.965, 8.122], [9.397, 2.346, 5.176], [8.492, 9.172, 10.336], [0.322, 1.632, 10.057], [4.699, 8.564, 6.395], [8.017, 2.01, 10.215], [9.644, 3.925, 5.578], [10.428, 0.563, 8.797], [9.204, 10.278, 9.398], [7.252, 10.007, 10.956], [4.219, 6.012, 6.715], [7.773, 5.666, 7.809], [6.551, 6.678, 5.79], [1.866, 2.252, 10.641], [4.513, 3.362, 10.927], [9.91, 3.894, 9.669], [0.819, 9.331, 6.622], [5.329, 9.164, 19.812], [2.749, 7.837, 8.137], [1.814, 3.294, 6.056], [8.158, 7.949, 9.353], [1.73, 2.109, 12.231], [2.732, 10.183, 13.499], [6.695, 4.058, 12.148], [3.951, 6.465, 11.896], [6.019, 4.172, 6.445], [0.948, 5.666, 8.395], [6.778, 1.045, 10.756], [5.633, 1.129, 9.612], [9.992, 1.498, 7.544], [0.813, 7.075, 12.452], [1.41, 1.772, 5.646], [3.657, 4.283, 9.906], [2.364, 9.515, 6.171], [7.235, 5.285, 6.3], [3.456, 7.969, 12.072], [2.097, 3.78, 10.186], [0.65, 7.681, 9.756], [9.413, 2.673, 10.587], [6.89, 5.626, 11.836], [4.112, 3.984, 8.362], [5.928, 7.349, 8.31], [10.37, 1.303, 5.962], [7.13, 5.746, 10.243], [9.589, 2.7, 12.162], [1.483, 3.366, 7.654], [6.118, 1.602, 12.112], [4.049, 10.203, 11.121], [8.108, 6.106, 12.757], [3.688, 5.828, 10.392], [8.346, 4.826, 5.183], [1.402, 6.339, 15.324], [3.518, 5.359, 22.006], [0.017, 0.108, 22.003], [8.138, 4.952, 16.241], [7.017, 7.887, 21.816], [5.06, 6.549, 20.031], [5.263, 1.454, 20.168], [7.411, 8.461, 19.779], [3.067, 8.423, 15.281], [5.726, 4.761, 17.485], [0.181, 1.252, 17.694], [0.018, 3.885, 23.392], [3.595, 1.409, 18.122], [8.766, 2.592, 23.763], [8.495, 1.575, 20.07], [1.768, 1.222, 22.286], [3.029, 4.307, 18.667], [5.267, 7.844, 23.772], [3.518, 3.884, 23.389], [7.123, 9.985, 18.328], [5.269, 1.221, 22.286], [9.185, 7.245, 16.087], [1.852, 6.792, 20.247], [8.655, 2.338, 16.743], [3.516, 2.633, 21.802], [5.229, 0.228, 18.47], [0.608, 3.938, 16.888], [1.772, 5.032, 23.823], [3.518, 0.106, 22.0], [8.768, 6.477, 22.303], [1.767, 2.591, 23.757], [6.699, 1.965, 18.086], [3.505, 7.976, 19.695], [8.768, 10.288, 23.82], [0.018, 5.361, 22.01], [7.082, 8.809, 16.429], [0.017, 9.141, 23.398], [1.88, 0.183, 18.244], [3.444, 6.641, 18.015], [5.268, 2.59, 23.758], [0.01, 2.637, 21.805], [8.853, 5.961, 17.937], [5.268, 5.031, 23.821], [0.266, 7.929, 19.618], [0.009, 7.888, 21.817], [8.765, 7.845, 23.778], [3.581, 9.304, 18.002], [7.016, 2.635, 21.803], [5.411, 10.042, 16.416], [8.767, 1.224, 22.288], [6.919, 2.982, 19.83], [5.27, 6.473, 22.299], [7.019, 3.884, 23.391], [0.639, 8.903, 17.658], [8.83, 6.824, 20.064], [0.272, 6.343, 18.185], [3.464, 2.645, 19.712], [3.518, 9.14, 23.395], [7.02, 5.36, 22.008], [1.769, 10.287, 23.817], [8.707, 0.744, 18.291], [5.267, 10.286, 23.818], [1.765, 7.845, 23.77], [8.77, 5.033, 23.824], [7.658, 6.32, 14.668], [2.029, 5.355, 16.994], [7.018, 9.139, 23.397], [5.172, 3.979, 19.955], [1.768, 6.474, 22.3], [7.019, 0.106, 22.003], [3.516, 7.884, 21.815], [7.535, 7.486, 18.033], [0.226, 1.986, 14.729], [8.035, 4.208, 18.679], [0.479, 2.855, 13.256], [4.261, 8.595, 16.485], [1.524, 5.985, 13.645], [0.548, 4.543, 13.46], [1.831, 9.291, 19.785], [5.516, 7.467, 16.605], [0.583, 9.133, 14.757], [4.534, 3.253, 13.569], [5.905, 5.51, 14.612], [2.165, 0.251, 16.154], [10.385, 2.476, 16.403], [10.173, 8.723, 16.195], [8.884, 9.913, 16.49], [4.634, 5.302, 18.757], [6.116, 2.962, 15.662], [1.892, 1.446, 20.033], [9.189, 9.442, 19.567], [7.14, 3.566, 16.964], [7.215, 8.213, 14.597], [3.406, 4.489, 15.843], [3.118, 5.614, 13.001], [4.93, 4.138, 15.083]]}, "structure_after_r2SCAN": {"cell_angstrom": [10.5, 10.5, 29.0], "elements": "O Si Si Si O O O Si O O O Si Si O Si O Si Si Si O Si O O Si O O O Si Si O O O O O Si O O Si O O Si O O O O Si O O Si O O O O Si O Si O O O Si Si O O Si O O O O O O O O O O O O O O O Hf O O O Hf O O O Hf O O Hf O Hf O O O O Hf O O O Hf O O Hf O O Hf Hf Hf O O O Hf O Hf O O O O O Hf Hf Hf Hf O O O Hf Hf O O Hf O O O Hf Hf Hf O Hf O O O O O Ge Ge Ge O O O O O O O Ge Ge O Ge O O O Ge O O O Ge", "tags": "001111000001101110010001101001100011101001111100110101001111100011011110122121111112121212212111211222211221211221212212121221111222122211212221111111111111111111111111", "positions_angstrom": [[3.377, 3.662, 5.854], [4.443, 4.417, 6.837], [7.251, 6.672, 8.959], [3.127, 9.464, 12.015], [9.598, 8.73, 11.506], [1.624, 9.451, 11.385], [4.053, 10.207, 8.302], [3.452, 9.07, 7.299], [10.32, 10.194, 5.667], [0.429, 7.787, 6.95], [9.6, 4.135, 7.165], [2.56, 9.794, 14.872], [4.278, 0.474, 9.668], [0.727, 4.237, 5.21], [5.557, 3.079, 12.266], [2.966, 1.425, 9.736], [0.612, 8.166, 11.321], [1.226, 7.245, 8.299], [0.24, 4.218, 8.284], [5.666, 6.414, 12.128], [5.361, 7.169, 6.782], [0.87, 9.965, 8.122], [9.397, 2.346, 5.176], [8.553, 9.151, 10.366], [0.4, 1.623, 10.043], [4.699, 8.564, 6.395], [8.123, 1.97, 10.288], [9.644, 3.925, 5.578], [10.428, 0.563, 8.797], [9.218, 10.253, 9.382], [7.313, 9.982, 10.984], [4.219, 6.012, 6.715], [7.773, 5.666, 7.809], [6.551, 6.678, 5.79], [1.959, 2.273, 10.604], [4.598, 3.397, 10.952], [9.95, 3.875, 9.675], [0.819, 9.331, 6.622], [5.843, 9.18, 19.703], [2.749, 7.837, 8.137], [1.814, 3.294, 6.056], [8.175, 7.911, 9.417], [1.879, 2.149, 12.189], [3.07, 10.271, 13.397], [6.871, 3.996, 12.078], [4.094, 6.443, 11.861], [6.019, 4.172, 6.445], [0.948, 5.666, 8.395], [6.852, 1.019, 10.76], [5.755, 1.116, 9.559], [9.992, 1.498, 7.544], [0.918, 7.072, 12.458], [1.41, 1.772, 5.646], [3.737, 4.3, 9.92], [2.364, 9.515, 6.171], [7.235, 5.285, 6.3], [3.598, 7.94, 12.083], [2.169, 3.809, 10.171], [0.692, 7.689, 9.766], [9.5, 2.67, 10.637], [7.016, 5.576, 11.803], [4.112, 3.984, 8.362], [5.928, 7.349, 8.31], [10.37, 1.303, 5.962], [7.094, 5.682, 10.189], [9.758, 2.736, 12.193], [1.483, 3.366, 7.654], [6.147, 1.572, 12.087], [4.205, 10.127, 11.016], [8.336, 6.069, 12.554], [3.825, 5.861, 10.334], [8.346, 4.826, 5.183], [1.798, 6.407, 15.29], [4.074, 5.362, 21.888], [0.573, 0.111, 21.885], [8.624, 4.938, 16.102], [7.573, 7.89, 21.698], [5.622, 6.562, 19.879], [5.807, 1.471, 20.051], [7.913, 8.43, 19.651], [3.559, 8.509, 15.152], [6.159, 4.72, 17.28], [0.68, 1.247, 17.631], [0.574, 3.888, 23.274], [4.124, 1.43, 18.019], [9.322, 2.594, 23.645], [9.028, 1.578, 19.944], [2.324, 1.225, 22.168], [3.525, 4.34, 18.589], [5.823, 7.847, 23.653], [4.074, 3.887, 23.271], [7.626, 9.954, 18.205], [5.826, 1.224, 22.168], [9.7, 7.216, 15.972], [2.392, 6.8, 20.124], [9.152, 2.346, 16.671], [4.072, 2.636, 21.684], [5.751, 0.241, 18.355], [1.093, 3.952, 16.821], [2.328, 5.035, 23.705], [4.074, 0.109, 21.882], [9.324, 6.48, 22.185], [2.323, 2.594, 23.638], [7.206, 1.946, 17.966], [4.033, 7.989, 19.583], [9.324, 10.291, 23.702], [0.575, 5.364, 21.892], [7.576, 8.806, 16.304], [0.573, 9.144, 23.28], [2.4, 0.209, 18.169], [3.955, 6.67, 17.902], [5.824, 2.593, 23.64], [0.566, 2.64, 21.687], [9.363, 5.958, 17.805], [5.824, 5.034, 23.703], [0.79, 7.932, 19.521], [0.565, 7.891, 21.699], [9.321, 7.848, 23.66], [4.093, 9.325, 17.883], [7.572, 2.638, 21.685], [5.926, 10.068, 16.28], [9.323, 1.227, 22.17], [7.442, 2.965, 19.72], [5.826, 6.476, 22.181], [7.575, 3.886, 23.273], [1.16, 8.897, 17.556], [9.352, 6.818, 19.932], [0.779, 6.352, 18.092], [4.0, 2.669, 19.601], [4.074, 9.143, 23.277], [7.576, 5.363, 21.89], [2.325, 10.29, 23.699], [9.195, 0.721, 18.188], [5.823, 10.289, 23.7], [2.321, 7.848, 23.652], [9.326, 5.036, 23.706], [8.132, 6.279, 14.523], [2.488, 5.408, 16.959], [7.574, 9.142, 23.279], [5.717, 3.996, 19.786], [2.324, 6.477, 22.182], [7.575, 0.109, 21.885], [4.072, 7.887, 21.696], [8.031, 7.461, 17.892], [0.621, 1.971, 14.689], [8.484, 4.231, 18.538], [0.681, 2.908, 13.25], [4.758, 8.645, 16.357], [1.717, 6.003, 13.63], [0.652, 4.596, 13.539], [2.361, 9.297, 19.68], [5.997, 7.491, 16.471], [1.058, 9.16, 14.673], [4.792, 3.32, 13.626], [6.365, 5.507, 14.511], [2.64, 0.32, 16.072], [10.879, 2.481, 16.368], [10.677, 8.698, 16.11], [9.391, 9.889, 16.387], [5.146, 5.318, 18.615], [6.617, 2.957, 15.517], [2.436, 1.462, 19.922], [9.688, 9.424, 19.452], [7.638, 3.547, 16.84], [7.736, 8.171, 14.477], [3.849, 4.571, 15.804], [3.223, 5.534, 12.876], [5.388, 4.173, 15.111]]}, "run_times": ["melt and quench of 2 cells with the learned potential PET-MAD, 64 runs (168 atoms): 2,081 to 5,471 s each on 4 vCPUs (AMD EPYC, Intel Xeon).", "r²SCAN relaxation, 127 runs (168 atoms): 105 to 749 s each on 16 vCPUs (AMD EPYC, Intel Xeon).", "HSE06 single point, 4 runs (168 atoms): 431 to 1,491 s each on 16 vCPUs (AMD EPYC, Intel Xeon)."]}